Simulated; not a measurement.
{"formula": "Pd8B2As", "space_group": "C2/m", "property": "relaxed structure and formation energy", "method": {"name": "r²SCAN", "program": "dft", "known_error": "On alloys and other crystals with few anions or none in our tests, it missed measured formation enthalpies by 0.05 eV per atom and volumes by 1.5% on average. Its competing phases and elements may have used any of our builds. Put on one zero, their energies agreed within 0.13 meV per atom in nine of ten, but about one magnetic run in fifty ended in another state."}, "notes": ["A learned potential took the relaxation's first steps, and DFT finished it. No distortion of lower symmetry was looked for, except any that an order of spins or orbitals brings, so the crystal may be unstable against one.", "The hull is built from a list of measured and predicted phases of these elements, in the same method. Most of those were relaxed by a learned potential and then loosely by DFT, which in a few left the potential's cell as it was.", "In our tests the cohesive energies of 22 transition metals missed by 0.4 eV per atom on average, and a compound carries its elements' errors in proportion.", "The states at the Fermi level are averaged over about 0.1 eV.", "A label such as Pd1 counts that element's sites, in the structure's order.", "Our list of phases has no other structure of this formula, so none was compared."], "structure": {"cell": {"a": 13.801, "b": 4.208, "c": 5.552, "beta": 111.67}, "sites": [["Pd", "4i", 0.0987, 0, 0.6944], ["Pd", "4i", 0.1938, 0, 0.3483], ["Pd", "4i", 0.3113, 0, 0.9659], ["Pd", "4i", 0.4601, 0, 0.7118], ["B", "4i", 0.3437, 0, 0.3497], ["As", "2a", 0, 0, 0]], "relaxed_in": "r²SCAN", "before_relaxation": {"source": "a calculated one from the Alexandria database", "space_group": "C2/m", "cell": {"a": 13.994, "b": 4.222, "c": 5.596, "beta": 111.82}, "sites": [["Pd", "4i", 0.0988, 0, 0.6949], ["Pd", "4i", 0.1933, 0, 0.3505], ["Pd", "4i", 0.3111, 0, 0.9646], ["Pd", "4i", 0.4606, 0, 0.7114], ["B", "4i", 0.3424, 0, 0.3501], ["As", "2a", 0, 0, 0]]}}, "values": {"formation_energy_eV_per_atom": -0.222, "energy_above_hull_meV_per_atom": 84, "cohesive_energy_eV_per_atom": 4.59, "band_gap_eV": 0.0, "states_at_fermi_level_per_eV_per_atom": 0.39, "unenhanced_sommerfeld_coefficient_mJ_per_K2_per_mol_of_atoms": 0.93, "density_g_per_cm3": 10.51, "volume_Å3_per_atom": 13.62, "magnetic_order": "none", "dimensions_of_bonding": 3, "is_polar": false, "nearest_neighbours_Å": {"Pd–B": 2.01, "Pd–As": 2.54}, "neighbours": {"Pd1": "2 B at 2.29 Å (133° apart), 1 As at 2.54 Å and 9 Pd at 2.70 to 2.97 Å", "Pd2": "1 B at 2.07 Å, 1 As at 2.66 Å and 7 Pd at 2.70 to 2.92 Å", "Pd3": "1 B at 2.01 Å and 9 Pd at 2.72 to 3.00 Å", "Pd4": "1 B at 2.06 Å, 2 As at 2.58 Å and 10 Pd at 2.87 to 3.00 Å", "B": "5 Pd at 2.01 to 2.29 Å [BPd₅ square pyramid]", "As": "8 Pd (2 at 2.54, 4 at 2.58 and 2 at 2.66 Å) [AsPd₈ cube]"}, "lowest_mixture_of_other_formulas": [{"formula": "Pd3As", "space_group": "I-4", "share_of_atoms": 0.364, "formation_energy_eV_per_atom": -0.368, "structure_is_from": "the Materials Project"}, {"formula": "Pd3B", "space_group": "Pnma", "share_of_atoms": 0.364, "formation_energy_eV_per_atom": -0.266, "structure_is_from": "the Materials Project"}, {"formula": "Pd2B", "space_group": "Pnnm", "share_of_atoms": 0.273, "formation_energy_eV_per_atom": -0.277, "structure_is_from": "the Materials Project"}], "energy_above_that_mixture_meV_per_atom": 84}, "notes_on_the_results": {"notes": ["The formation energy is relative to fcc Pd (ferromagnetic in r²SCAN, unlike the real metal; the moments lower that metal by about 10 meV per Pd atom), α-rhombohedral B and black As (not its usual form).", "No lower state came from starting with parallel spins."]}, "run_times": {"relaxation_and_ground_state": ["The learned potential PET-MAD, first guess at the structure, which DFT may not use (11 atoms): 20 s on 4 vCPUs (AMD EPYC).", "r²SCAN single point, 2 runs (11 atoms): 11 s (243 k-points, light settings) and 29 s (64 k-points, spin-polarised) on 4 vCPUs.", "r²SCAN single point, 3 runs (11 atoms): from 8 s (243 k-points, spin-polarised, light settings) to 11 s (576 k-points) on 16 vCPUs (AMD EPYC), summing to 27 s.", "r²SCAN relaxation (11 atoms, 243 k-points, 5 steps): 20 s on 16 vCPUs (AMD EPYC).", "r²SCAN single point with band energies (11 atoms, 315 k-points, bands at 433 k-points): 20 s on 16 vCPUs (Intel Xeon).", "Together these used 22 vCPU-minutes."]}}